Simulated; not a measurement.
{"formula": "K2CeI4Cl2", "space_group": "C2/m", "property": "Bader charges", "method": {"name": "r²SCAN+rVV10, with Bader's analysis of the density", "program": "our DFT code", "known_error": "In our tests on over 100 crystals, our DFT code's and VASP's mean charges of an element differed by 0.01 e in the median, and by about 0.3 e at most, in perchlorates, where our DFT code's match a calculation with all the electrons."}, "notes": ["A Bader charge is not an oxidation state: in a salt it's usually smaller, and in an alloy it also counts how the atoms share the space.", "Our own script averages the atoms' charges, and gives any maximum of the density on a bond between two like atoms of a non-metal or metalloid to those atoms.", "The values leave out spin–orbit coupling."], "caution": "The crystal's structure or ground state is in some doubt; see the notes after the results.", "values": {"mean_charges_e": {"K": 0.88, "Ce": 1.96, "I": -0.59, "Cl": -0.68}, "mean_basin_volumes_Å3": {"K": 24.7, "Ce": 19.1, "I": 51.6, "Cl": 35.1}}, "structure": {"cell": {"a": 13.133, "b": 8.216, "c": 8.153, "beta": 128.32}, "sites": [["K", "4i", 0.2502, 0, 0.7841], ["Ce", "2a", 0, 0, 0], ["I", "8j", 0.0442, 0.258, 0.301], ["Cl", "4i", 0.2448, 0, 0.1652]], "relaxed_in": "r²SCAN+rVV10", "starting_structure": "a calculated one from the Alexandria database"}, "ground_state": {"method": "r²SCAN+rVV10", "program": "our DFT code", "energy_above_hull_meV_per_atom": 77, "magnetic_order": "none"}, "notes_on_the_results": {"notes": ["The remaining notes are on the crystal's structure and ground state.", "The crystal's relaxation moved far from the starting structure.", "At its size, the gap in r²SCAN+rVV10 is typically 20 to 40% too narrow, by our tests, and can be under half the real one."]}, "run_times": {"this_property": ["Our DFT code, r²SCAN+rVV10 single point with Bader charges (9 atoms, 5×5×5 k-mesh): 34 s on 16 vCPUs (Intel Xeon)."]}}